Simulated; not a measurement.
{"formula": "Sr2CuSi2O7", "space_group": "P-42_1m", "property": "relaxed structure and formation energy", "method": {"name": "r²SCAN", "program": "dft", "known_error": "On oxides and halides in our tests, it missed measured formation enthalpies by 0.07 eV per atom and volumes by 1% on average. Its competing phases and elements may have used any of our builds. Put on one zero, their energies agreed within 0.13 meV per atom in nine of ten, but about one magnetic run in fifty ended in another state."}, "notes": ["A learned potential took the relaxation's first steps, and DFT finished it. No distortion of lower symmetry was looked for, except any that an order of spins or orbitals brings, so the crystal may be unstable against one.", "The hull is built from a list of measured and predicted phases of these elements, in the same method. Most of those were relaxed by a learned potential and then loosely by DFT, which in a few left the potential's cell as it was.", "In our tests the cohesive energies of 22 transition metals missed by 0.4 eV per atom on average, and a compound carries its elements' errors in proportion.", "A label such as O1 counts that element's sites, in the structure's order.", "The formation energy is relative to fcc Sr (ferromagnetic in r²SCAN, unlike the real metal; the moments lower that metal by about 8 meV per Sr atom), fcc Cu, diamond Si and O₂ molecules.", "Our list of phases has no other structure of this formula, so none was compared.", "r²SCAN can choose the wrong magnetic order, or give one to a crystal that really has none."], "caution": "Some of these results are doubtful; see the notes after them.", "values": {"formation_energy_eV_per_atom": -2.817, "energy_above_hull_meV_per_atom": 37, "cohesive_energy_eV_per_atom": 5.88, "band_gap_eV": 1.39, "gap_is_direct": false, "least_direct_gap_eV": 1.42, "density_g_per_cm3": 4.05, "volume_Å3_per_atom": 13.89, "magnetic_order": "antiferromagnetic", "kind_of_order_is_decided_in_this_method": true, "net_moment_μB_per_formula_unit": 0.0, "dimensions_of_bonding": 3, "is_polar": false, "nearest_neighbours_Å": {"Si–O": 1.6, "Cu–O": 1.92, "Sr–O": 2.56}, "neighbours": {"Sr": "8 O at 2.56 to 2.85 Å", "Cu": "4 O at 1.92 Å [CuO₄ tetrahedron, angles 103 to 124°]", "Si": "4 O (1 at 1.60, 2 at 1.62 and 1 at 1.67 Å) [SiO₄ tetrahedron, angles 103 to 116°]", "O1": "2 Si at 1.67 Å (139° apart) and 2 Sr at 2.63 Å", "O2": "1 Si at 1.60 Å and 3 Sr (1 at 2.56 and 2 at 2.68 Å)", "O3": "1 Si at 1.62 Å, 1 Cu at 1.92 Å (Si–O–Cu 126°) and 2 Sr at 2.60 and 2.85 Å"}, "shortest_distances_of_other_pairs_Å": {"Si–Si": 3.13, "Cu–Si": 3.16, "Sr–Si": 3.23, "Sr–Sr": 3.82, "Sr–Cu": 3.92}, "lowest_mixture_of_other_formulas": [{"formula": "SrSiO3", "space_group": "C2/c", "share_of_atoms": 0.833, "formation_energy_eV_per_atom": -3.271, "structure_is_from": "the Materials Project"}, {"formula": "CuO", "space_group": "C2/c", "share_of_atoms": 0.167, "formation_energy_eV_per_atom": -0.771, "structure_is_from": "the Materials Project"}], "energy_above_that_mixture_meV_per_atom": 37}, "structure": {"cell": {"a": 8.126, "c": 5.048}, "sites": [["Sr", "4e", 0.1662, 0.6662, 0.4919], ["Cu", "2a", 0, 0, 0], ["Si", "4e", 0.3637, 0.8637, 0.0363], ["O", "2c", 0, 0.5, 0.8488], ["O", "4e", 0.3651, 0.8651, 0.7194], ["O", "8f", 0.081, 0.1931, 0.8219]], "relaxed_in": "r²SCAN", "before_relaxation": {"source": "a calculated one from the Materials Project", "space_group": "P-42_1m", "cell": {"a": 8.206, "c": 5.111}, "sites": [["Sr", "4e", 0.1665, 0.6665, 0.4912], ["Cu", "2a", 0, 0, 0], ["Si", "4e", 0.3638, 0.8638, 0.0365], ["O", "2c", 0, 0.5, 0.8475], ["O", "4e", 0.365, 0.865, 0.7205], ["O", "8f", 0.0815, 0.1933, 0.8204]]}}, "notes_on_the_results": {"notes": ["Through its 8 O, Sr shares a face with 1 Sr, edges with 4 Sr and 3 Si, and corners with 4 Cu and 3 Si. Through its 4 O, Cu shares corners with 8 Sr and 4 Si. Through its 4 O, Si shares edges with 3 Sr, and corners with 3 Sr, 2 Cu and 1 Si (Si–O–Si 139°).", "The relaxed crystal is itself among the listed phases, one from the Materials Project, and the Materials Project or the COD lists a sample in its space group.", "The band gap is indirect, from R to Γ. The least direct gap lies at Γ.", "Without a U, the gap in r²SCAN of a compound with moments on an open d shell can be several times too narrow."]}, "run_times": {"relaxation_and_ground_state": ["The learned potential PET-MAD, first guess at the structure, which DFT may not use (24 atoms): 13 s on 4 vCPUs (AMD EPYC).", "r²SCAN single point, 5 runs (24 atoms): from 10 s (24 k-points, light settings) to 16 s (24 k-points, spin-polarised, light settings) on 4 vCPUs (AMD EPYC), summing to 63 s.", "r²SCAN single point, 6 runs (spin-polarised): from 12 s (48 atoms, 16 k-points, light settings) to 21 s (24 atoms, 128 k-points) on 16 vCPUs (AMD EPYC), summing to 99 s.", "r²SCAN relaxation (24 atoms, 24 k-points, spin-polarised, 5 steps): 15 s on 16 vCPUs (AMD EPYC).", "r²SCAN single point with band energies, 2 runs (24 atoms, 128 k-points, spin-polarised): 30 s (bands at 23 k-points) and 35 s (bands at 42 k-points) on 16 vCPUs (AMD EPYC).", "Together these used 53 vCPU-minutes."]}}